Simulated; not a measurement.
{"formula": "Zr5Sn2C3", "space_group": "R-3m", "property": "orbital make-up of the electronic states", "method": {"name": "r²SCAN, with Löwdin's projections of the states", "program": "our DFT code", "known_error": "In our tests on 61 crystals, our DFT code and VASP agreed within 0.05 eV on a centre and 1 point on a share nine times in ten, but another choice of orbitals often changes a share by 10 to 60% of itself, and typically moves a centre by 0.1 eV, or by 0.3 for an early metal's d and 0.7 for a metal's p."}, "notes": ["Our DFT code projects the states on free atoms' orbitals, made orthogonal by Löwdin's method, and our own script averages over energy, so counts and shares are approximate.", "A shell's centre is the mean energy of the middle 80% of its filled states, over all its element's atoms, and its marks are the means around their 10% and 90% points. Its count includes its share of the bonds, so a formally empty shell has one too.", "Energies are from the Fermi level, and states are counted down to −17 eV. A shell may have gaps between its marks, so its centre is a mean and needn't be a level. Weight in a distant band can pull a mark far out, and the centre too.", "Densities of states are of both spins, and are converged to about 5%, except beside narrow peaks and in dips. Those at the Fermi level are averaged over about 0.1 eV, so beside a steep edge they take in its tail.", "The rest of the states lies in shells that aren't named, such as most elements' outer s, or in no orbital, as between the atoms. Most metals' empty p shells aren't projected on, so their neighbours' counts and shares take in part of that weight.", "These states are calculated without spin–orbit coupling, which would split Sn 5p."], "values": {"filled_shells": {"Zr 4d": {"electrons_per_atom": 2.9, "centre_eV": null, "lower_mark_eV": null, "upper_mark_eV": -0.8}, "Sn 5s": {"electrons_per_atom": 1.4, "centre_eV": -7.67, "lower_mark_eV": -9.8, "upper_mark_eV": -3.8}, "Sn 5p": {"electrons_per_atom": 2.8, "centre_eV": -3.0, "lower_mark_eV": null, "upper_mark_eV": -1.4}, "C 2p": {"electrons_per_atom": 3.3, "centre_eV": -3.36, "lower_mark_eV": -4.7, "upper_mark_eV": -2.3}}, "states_at_the_fermi_level_per_eV_per_atom": 0.27, "mean_states_per_eV_per_atom_in_ranges_from_the_fermi_level": {"−1.5 to 0 eV": 0.26, "−0.3 to 0 eV": 0.23, "0 to 0.3 eV": 0.33, "0 to 1.5 eV": 0.44}, "shares_at_the_fermi_level_percent": {"Zr 4d": 74, "Sn 5p": 15, "C 2p": 6, "Sn 5s": 1, "the rest": 4}, "states_at_the_fermi_level_per_eV_per_atom_of_its_element": {"Zr 4d": 0.4, "Sn 5s": 0.019, "Sn 5p": 0.2, "C 2p": 0.055}}, "structure": {"cell": {"a": 3.376, "c": 51.924}, "sites": [["Zr", "3a", 0, 0, 0], ["Zr", "6c", 0, 0, 0.1905], ["Zr", "6c", 0, 0, 0.2838], ["Sn", "6c", 0, 0, 0.0961], ["C", "3b", 0, 0, 0.5], ["C", "6c", 0, 0, 0.3603]], "relaxed_in": "r²SCAN", "starting_structure": "a calculated one, made by putting other elements into a structure from the Materials Project or the Crystallography Open Database and relaxing it with the learned potential PET-OMat"}, "ground_state": {"method": "r²SCAN", "program": "our DFT code", "energy_above_hull_meV_per_atom": 0, "magnetic_order": "none"}, "notes_on_the_results": {"notes": ["Part of Zr 4d lies far down, among the s bands, which pull its lower mark down to −8.0 eV, and can pull its centre too, which comes out at −3.00 eV, so neither is given as a value.", "Part of Sn 5p lies far down, among the s bands, which pull its lower mark down to −6.8 eV, so that isn't given as a value.", "Within 1.5 eV of the Fermi level the density of states, per eV and atom and averaged over about 0.1 eV, is highest (0.61) at the upper end of that range. Within 1.5 eV of the Fermi level it is lowest (0.21) at −0.80 eV."]}, "run_times": {"this_property": ["Our DFT code, r²SCAN single point with density of states (10 atoms, 12×12×12 k-mesh, 22×22×22 k-mesh for the density of states): 58 s on 16 vCPUs (AMD EPYC)."]}}